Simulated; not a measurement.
{"property": "cleavage", "host": "Rh2Si", "host_structure": "Co2Si-type", "plane": "(0 0 1)", "series": ["The cleavage of Co2Si-type Rh2Si", "The cleavage of Co2Si-type crystals on (0 0 1)"], "definition": "The work of separation is the energy to part the crystal at a cut, per unit area, and so is the sum of the two new faces' energies. The rigid one moves the two sides apart with no atom relaxed, and the traction is its slope with the opening. The cut is the one with the lowest relaxed work that was found in the plane's own cell, and the lowest work also counts any wider cell that was searched. Griffith's toughness is the stress intensity at which a sharp mode-I crack on this plane releases the lowest work, by anisotropic elasticity in plane strain. It is given as a range over the directions of the crack's front. It leaves out lattice trapping and plastic flow, so a ductile metal's real toughness is far higher. The z axis is the plane's normal, so a slab's upper face is (0 0 1).", "method": "r²SCAN in VASP 6.6.1 (a patched build), on 36 atoms that are 22.1 Å thick, in a cell of 3.92 × 5.46 Å, with about 12.5 Å of vacuum once they're apart. The learned potential PET-MAD ranked 17 cuts of the plane's own cell, and searched the lowest for other forms, in 124 relaxations from shakes and bursts of heat. No wider cell was searched. r²SCAN then relaxed the starts that are listed, and every value and structure here is DFT's. No atom was added or removed, and a reconstruction of a longer period would be missed. Proposed forms in which a layer peels off were left out, since in a metastable crystal they begin another phase. So were clean faces on which the search's heat or hard shakes had put an atom on another element's site, or sunk one metal below another, which takes diffusion. The slab's middle, with 10 of its atoms, was held as in the crystal. The rest was relaxed on 32 k-points, and the energy is on 64 k-points, with Methfessel–Paxton smearing of 0.2 eV and, where its faces differ, a dipole correction. A relaxation had that only if the slab has a gap and its two vacuum levels differ by over 1 eV. The closed cell has the same points in the plane, and its cut was opened by lengthening its third vector, with fewer points along that as it opens, which can move the curve's tail by up to 3% of the work. All values are from plane waves to 600 eV and the PAW datasets Rh_sv_GW and Si. Stresses were corrected for the basis's Pulay stress. Moments, parallel on each face, were tried on any d elements among the atoms that lose bonds. A magnetic state is given if it's over 4 meV lower, so where moments are just setting in, a traction can be too high by a few per cent of the peak. PBEsol, RPBE and r²SCAN+rVV10 repeated the key energies, and the traction at r²SCAN's peak, as single points on its structures, strained to their own lattices, but for r²SCAN+rVV10, which is on r²SCAN's. The other functionals had the starting moments of r²SCAN's magnetic states, and tried no others. Bader's charges are from critic2. Neighbours are listed out to 2.92 Å, or to 1.22 times the nearest one's distance if that is more, and gaps are those on the k-mesh. There is no spin–orbit coupling, zero-point motion or temperature.", "known_errors": "The main method missed its check against published measurements, most of them taken from abstracts or at second hand: Griffith's toughness was off by 64% (1.3 MPa√m) at the median of 12 measured planes of metallic crystals, and too low in 9, as plastic flow adds to the real one, and the order was right in 60% of the pairs whose measurements differ by over 30%. The plane of lowest toughness was one that is seen to cleave most readily in 36 of 47 crystals. In a sample of planes, a finer k-mesh or a thicker slab moved the work by under 1%, but by 3% where a face reconstructs deeply. Single points in a second code, our DFT code, on the same structures gave most works within 2%, and all within about 4%. With dispersion a slab still attracts its images: twice the vacuum raised such functionals' works by up to 0.013 J/m², which is 3% of a layered crystal's. A harder search of the wider cells was then added wherever a wider form competes, except in metallic elements, but such a plane may have a still lower one. The traction is that of the cut of the lowest rigid work, and on the learned potential another cut's peak is over 10% lower in 4% of planes.", "doubts": ["Some of these results are doubtful; see the notes after them."], "rigid_work_of_separation_J_per_m2": {"r2SCAN": 4.76, "PBEsol": 5.24, "RPBE": 3.92, "r2SCAN+rVV10": 5.49}, "relaxed_work_of_separation_J_per_m2": {"r2SCAN": 4.51, "PBEsol": 5.04, "RPBE": 3.67, "r2SCAN+rVV10": 5.23}, "agreement_on_the_lowest_work": "The methods span 1.56 J/m², or 34% of their mean size.", "peak_traction_GPa": {"r2SCAN": 29.0, "PBEsol": 32.0, "RPBE": 25.7, "r2SCAN+rVV10": 30.9}, "agreement_on_the_traction": "The methods span 6.3 GPa, or 21% of their mean size.", "opening_at_the_peak_r2SCAN_ang": 0.52, "Griffith_toughness_r2SCAN_MPa_sqrt_m": [0.97, 1.11], "stiffness_along_the_normal_r2SCAN_GPa": 368, "cut": {"bonds_broken_in_the_cell": "2 Rh–Si of 2.41 Å, 4 Rh–Rh of 2.80 Å, 4 Rh–Si of 2.80 Å, 4 Rh–Rh of 2.85 Å", "outermost_atoms": "1 Rh on both faces", "gap_between_its_atomic_planes_ang": 0.8, "bonds_broken_per_nm2": 65.3, "rigid_work_per_broken_bond_r2SCAN_eV": 0.45}, "perfect_crystal_r2SCAN": {"space_group": "Pnma (62)", "conventional_cell_to_which_the_indices_refer": {"a_ang": 5.464, "b_ang": 3.922, "c_ang": 7.359}, "atoms": [{"element": "Rh", "neighbours_ang": "3 Si at 2.477, 2 Rh at 2.768, 2 Si at 2.797, 3 Rh at 2.802, 3 Rh at 2.846", "bader_charge_e": -0.39}, {"element": "Si", "neighbours_ang": "1 Rh at 2.390, 1 Rh at 2.408, 2 Rh at 2.438, 3 Rh at 2.477, 2 Rh at 2.797", "bader_charge_e": 1.05}, {"element": "Rh", "neighbours_ang": "1 Si at 2.390, 1 Si at 2.408, 2 Si at 2.438, 2 Rh at 2.768, 5 Rh at 2.806, 1 Rh at 2.846", "bader_charge_e": -0.66}]}, "rigid_opening_r2SCAN": {"columns": ["opening_ang", "energy_J_per_m2", "traction_GPa", "largest_moment_muB"], "rows": ["0 | 0.0 | -0.02 | –", "0.15 | 0.146 | 17.5 | –", "0.3 | 0.48 | 25.7 | –", "0.45 | 0.893 | 28.7 | –", "0.52 | 1.095 | 29.0 | –", "0.6 | 1.327 | 28.7 | –", "0.8 | 1.885 | 26.9 | –", "1.05 | 2.53 | 23.2 | –", "1.4 | 3.244 | 17.5 | –", "1.9 | 3.936 | 10.4 | –", "2.6 | 4.427 | 4.43 | 0.29", "3.6 | 4.677 | 1.16 | 0.32", "apart | 4.761 | – | 0.31"]}, "starts_on_the_coarser_mesh_r2SCAN": [{"start": "the rigid cut", "cut": {"bonds_broken_in_the_cell": "2 Rh–Si of 2.41 Å, 2 Rh–Si of 2.47 Å, 4 Rh–Si of 2.48 Å, 4 Rh–Rh of 2.77 Å, 2 Rh–Rh of 2.80 Å, 2 Rh–Rh of 2.85 Å", "outermost_atoms": "1 Rh on both faces", "shape": "the sides interlock by 0.80 Å"}, "work_J_per_m2": 6.19, "ended": "with atoms on other sites"}, {"start": "the rigid cut", "work_J_per_m2": 4.51, "ended": "as the one given"}, {"start": "another start's end, with its atoms renumbered", "work_J_per_m2": 6.19}, {"start": "the rigid cut", "cut": {"bonds_broken_in_the_cell": "4 Rh–Si of 2.44 Å, 2 Rh–Si of 2.47 Å, 2 Rh–Rh of 2.80 Å, 2 Rh–Rh of 2.81 Å, 2 Rh–Rh of 2.85 Å", "outermost_atoms": "1 Rh on both faces", "gap_between_its_atomic_planes_ang": 1.03}, "work_J_per_m2": 4.57}, {"start": "a shake of the best", "work_J_per_m2": 4.51}], "relaxed_slab_r2SCAN": {"work_function_eV": 4.65, "outermost_atoms_of_either_face": [{"element": "Rh", "depth_ang": 0.0, "moved_outwards_ang": -0.16, "moved_sideways_ang": 0.14, "neighbours_ang": "1 Si at 2.342, 2 Si at 2.375, 1 Rh at 2.661, 2 Rh at 2.828", "bader_charge_e": -0.69}, {"element": "Si", "depth_ang": 0.57, "moved_outwards_ang": -0.08, "moved_sideways_ang": 0.02, "neighbours_ang": "3 Rh at 2.375, 1 Rh at 2.415, 2 Rh at 2.443", "bader_charge_e": 0.99}, {"element": "Rh", "depth_ang": 0.77, "moved_outwards_ang": 0.0, "moved_sideways_ang": 0.03, "neighbours_ang": "1 Si at 2.374, 2 Si at 2.412, 2 Rh at 2.789, 3 Rh at 2.828, 1 Rh at 2.852", "bader_charge_e": -0.52}, {"element": "Rh", "depth_ang": 1.85, "moved_outwards_ang": -0.05, "moved_sideways_ang": 0.04, "neighbours_ang": "1 Si at 2.342, 1 Si at 2.375, 2 Si at 2.443, 1 Rh at 2.661, 2 Rh at 2.758, 4 Rh at 2.788", "bader_charge_e": -0.68}, {"element": "Si", "depth_ang": 2.0, "moved_outwards_ang": 0.06, "moved_sideways_ang": 0.0, "neighbours_ang": "2 Rh at 2.342, 2 Rh at 2.412, 1 Rh at 2.453, 2 Rh at 2.495, 2 Rh at 2.843", "bader_charge_e": 1.22}], "structure": {"cell_ang": [[3.922, 0.0, 0.0], [0.0, 5.464, 0.0], [0.0, 0.0, 33.8]], "atoms_ang": ["Rh -0.980 2.741 6.410", "Si -2.941 1.529 6.982", "Rh -2.941 4.628 7.180", "Rh -0.980 0.827 8.259", "Si -0.980 3.954 8.413", "Rh -2.941 2.598 9.148", "Rh -2.941 5.331 9.944", "Si -0.980 1.229 10.600", "Rh -0.980 3.606 10.841", "Rh -2.941 1.871 11.891", "Si -2.941 4.248 12.147", "Rh -0.980 0.146 12.816", "Rh -0.980 2.879 13.601", "Si -2.941 1.509 14.265", "Rh -2.941 4.599 14.535", "Rh -0.980 0.866 15.563", "Si -0.980 3.955 15.833", "Rh -2.941 2.586 16.489", "Rh -2.941 5.318 17.289", "Si -0.980 1.223 17.945", "Rh -0.980 3.598 18.215", "Rh -2.941 1.866 19.243", "Si -2.941 4.241 19.513", "Rh -0.980 0.147 20.177", "Rh -0.980 2.878 20.962", "Si -2.941 1.515 21.631", "Rh -2.941 4.603 21.887", "Rh -0.980 0.874 22.937", "Si -0.980 3.961 23.178", "Rh -2.941 2.599 23.834", "Rh -2.941 5.330 24.630", "Si -0.980 1.222 25.365", "Rh -0.980 3.559 25.519", "Rh -2.941 1.896 26.598", "Si -2.941 4.262 26.796", "Rh -0.980 0.009 27.368"]}}, "notes_on_the_results": {"doubts": ["From either of two starts, a single point for PBEsol's value kept under half the moments of the state that it repeats, so it may be another magnetic state's.", "From either of two starts, a single point for RPBE's value kept under half the moments of the state that it repeats, so it may be another magnetic state's.", "r²SCAN gave the host's atoms at the faces moments of up to 0.31 μB, though the crystal isn't a magnet. It tends to overstate metals' magnetism."]}, "run_times": ["r²SCAN relaxation of the crystal, in VASP (12 atoms): 3,504 s on 32 vCPUs (AMD EPYC).", "a search of cuts and their faces on the learned potential PET-MAD (36 atoms): 342 s on 16 vCPUs (AMD EPYC).", "r²SCAN relaxation of a slab, in VASP, 4 runs (36 atoms): 1,172 to 4,525 s each on 32 vCPUs (AMD EPYC, Intel Xeon).", "r²SCAN trial of moments, in VASP, 2 runs (36 atoms): 2,503 to 3,693 s each on 32 vCPUs (AMD EPYC).", "r²SCAN relaxation of a slab, from a shake, in VASP (36 atoms): 6,216 s on 32 vCPUs (AMD EPYC).", "r²SCAN single point of a slab, in VASP, 5 runs (36 atoms): 1,079 to 6,163 s each on 32 vCPUs (AMD EPYC, Intel Xeon).", "r²SCAN single point of the closed cell, in VASP (36 atoms): 999 s on 32 vCPUs (AMD EPYC).", "r²SCAN single point of a partly opened cut, in VASP, 11 runs (36 atoms): 1,401 to 9,381 s each on 32 vCPUs (AMD EPYC, Intel Xeon).", "PBEsol relaxation of the crystal, in VASP (12 atoms): 692 s on 32 vCPUs (AMD EPYC).", "PBEsol single point of the closed cell, in VASP (36 atoms): 1,010 s on 32 vCPUs (AMD EPYC).", "PBEsol single point of a slab, in VASP, 3 runs (36 atoms): 1,129 to 4,106 s each on 32 vCPUs (AMD EPYC, Intel Xeon).", "PBEsol single point of a partly opened cut, in VASP (36 atoms): 1,230 s on 32 vCPUs (Intel Xeon).", "RPBE relaxation of the crystal, in VASP (12 atoms): 520 s on 32 vCPUs (Intel Xeon).", "RPBE single point of the closed cell, in VASP (36 atoms): 1,061 s on 32 vCPUs (AMD EPYC).", "RPBE single point of a slab, in VASP, 3 runs (36 atoms): 1,550 to 4,861 s each on 32 vCPUs (AMD EPYC).", "RPBE single point of a partly opened cut, in VASP (36 atoms): 1,061 s on 32 vCPUs (AMD EPYC).", "r²SCAN+rVV10 single point of the closed cell, in VASP (36 atoms): 1,248 s on 32 vCPUs (AMD EPYC).", "r²SCAN+rVV10 single point of a slab, in VASP, 2 runs (36 atoms): 1,536 to 3,238 s each on 32 vCPUs (AMD EPYC).", "r²SCAN+rVV10 single point of a partly opened cut, in VASP (36 atoms): 1,896 s on 32 vCPUs (Intel Xeon).", "r²SCAN phonons and stiffness of the unstrained crystal, in VASP (24 atoms): 9,177 s on 32 vCPUs (AMD EPYC)."]}